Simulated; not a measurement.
{"formula": "BaAgSF", "space_group": "P4/nmm", "property": "point defect", "of": {"defect": "La on Ba's site"}, "method": {"name": "r²SCAN supercell at one k-point, searched from several starting structures in PBEsol, corrected for its size, and set against HSE06's band edges", "program": "VASP 6.6.1, with our DFT code for the band edges and the permittivity, and pydefect 0.10.1 for the correction"}, "notes": ["Charges from +1 to −1 were calculated, in a supercell of 48 atoms whose images lie 9.5 Å apart. There, at one mean-value k-point, away from Γ, VASP relaxed nine defect structures with PBEsol, and then, with r²SCAN, the best at each charge that the defect held. A relaxation stops, often at its first step in the second functional, once it is predicted to gain under 4 meV more in the first or 8 meV in the second, and that gain is counted. One that runs out of steps may have up to 50 meV left. The size correction (after Kumagai and Oba) uses a static permittivity of 12.3 to 17.7 by axis.", "The remaining notes are on the crystal's structure and ground state.", "r²SCAN puts Cu's and Ag's filled d levels too high, so such a compound's gap is typically 0.6 to 1.1 eV too narrow, and can close."], "caution": "Some of these results are doubtful; see the notes after them.", "structure": {"origin_choice": 2, "cell": {"a": 4.245, "c": 9.37}, "sites": [["Ag", "2a", 0.75, 0.25, 0], ["Ba", "2c", 0.25, 0.25, 0.3339], ["S", "2c", 0.25, 0.25, 0.8239], ["F", "2b", 0.75, 0.25, 0.5]], "relaxed_in": "r²SCAN", "starting_structure": "a calculated one from the Materials Project"}, "values": {"host_band_gap_eV": 2.52, "stable_charges": [1, 0], "further_charges_may_be_stable": true, "transition_levels": [{"charges": "+1/0", "above_valence_band_eV": null, "below_conduction_band_eV": null}], "formation_energy_with_fermi_level_at_valence_band_top_eV": {"+1": -0.88, "0": null, "-1": 4.31}, "formation_energy_with_fermi_level_in_mid_gap_eV": 0.38, "growth_for_these_energies": {"favours_the_defect": "most", "chemical_potentials_from_elements_at_0_K_eV": {"La": -5.39, "Ba": -4.11}, "in_equilibrium_with": ["elemental Ag", "solid LaSF from the Materials Project"]}}, "ground_state": {"method": "r²SCAN", "program": "our DFT code", "energy_above_hull_meV_per_atom": 0, "magnetic_order": "none"}, "notes_on_the_results": {"notes": ["Aligned by the mean electrostatic potential, HSE06's valence-band top lies 0.47 eV below r²SCAN's, and its conduction-band bottom 0.18 eV above r²SCAN's, whose gap is 1.87 eV with the supercell's settings. Unless it is said below, a deep level stays put while those edges move, so its depth changes by that edge's shift.", "The level (+1/0) isn't settled: at a charge of 0, the search for a trapped electron found only one that has at most a quarter of its orbital on any one atom, and whose depth this method can't give. It isn't known whether the defect can turn negative.", "At a charge of +1, it has 4 F at 2.39 Å and 4 S at 3.21 to 3.26 Å, where Ba had 4 F at 2.63 Å and 4 S at 3.35 Å.", "At a charge of −1 it or the atoms near it can rearrange, but the best such structure that was found misses being stable by 0.17 eV where it comes nearest: it has 4 F at 2.41 to 2.46 Å and 4 S at 2.78 to 3.35 Å, where Ba had 4 F at 2.63 Å and 4 S at 3.35 Å, and one S atom has moved 0.7 Å towards the defect's site.", "Where La has a partly filled d or f shell, its levels are less sure, since r²SCAN misplaces such a shell. At a charge of −1 the extra electrons spread widely from each of the search's usual starting structures that settled in PBEsol, whose conduction band lies too low. So three distorted starting structures were relaxed again at a k-point where that band lies 0.23 eV higher. The lowest structure that kept those electrons localised was relaxed in r²SCAN at the usual k-point, and kept them there too.", "These further numbers aren't settled. At a charge of 0 the search for a trapped electron found one that is bound by 0.13 eV, but only 18% of it lies on its leading atom. The distortion that traps the electron costs 0.71 eV, so that its light would peak at 1.68 eV.", "These numbers aren't settled, and are only for information. With the Fermi level at the valence-band top, the formation energy came out at 1.62 eV or less at a charge of 0. A bound isn't a run's energy, but that of the next charge with a weakly bound carrier added.", "F₂ is taken as no richer than at 1000 K and 1 bar, and all else is at 0 K. With the Fermi level less than 0.88 eV above the valence-band top its energy is below zero, so it would form until it had pushed the Fermi level back.", "Only the nearest neighbours are listed, so longer bonds may be left out. HSE06 often makes so wide a gap too narrow, by a few tenths of an eV or, in the widest, by over 2 eV, so levels may lie further from one edge or both than is given, and one just inside the true gap may be missed. The edges' error also passes into the formation energies of charged states, and of those with a shallow or localised carrier."], "on_the_method": {"known_error": "Twenty donors' levels were 0.15 eV from measured ones on average, but the seven deeper than 0.1 eV were 0.4 off and the worst 1.4; formation energies were 0.5 eV off for Schottky and Frenkel pairs, nearly all in halides, and a like calculation of neutral oxygen vacancies was 0.8 eV off."}}, "run_times": {"this_property": ["Our DFT code, r²SCAN single point (8 atoms, 64 k-points): 4 s on 4 vCPUs (Intel Xeon 6975P-C).", "Our DFT code, HSE06 single point (8 atoms, 64 k-points): 10 s on 16 vCPUs (AMD EPYC).", "Our DFT code, r²SCAN single point with band energies (8 atoms, 147 k-points, bands at 4 k-points): 12 s on 4 vCPUs (Intel Xeon Platinum 8259CL).", "Our DFT code, r²SCAN DFPT Γ-point phonons, permittivity and Born charges with their ground state (8 atoms, 100 k-points, further k-points of its own for the field's response): 27 s on 16 vCPUs (AMD EPYC).", "pydefect, finite-size charge corrections, 17 runs: 1 to 5 s each on 4 vCPUs (AMD EPYC), summing to 46 s.", "Its runs, timed or not, include those on the perfect crystal, and any on an element, but not those behind its hull of competing phases."]}}